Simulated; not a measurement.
{"formula": "BaYF5", "space_group": "C2/c", "property": "surface energy and band edges", "of": {"face": "(0 1 0)", "termination": "2 F, with Ba at 0.18 Å beneath it as cut"}, "method": {"name": "r²SCAN on a slab, with HSE06 for the band edges that are marked so", "program": "dft", "known_error": "In our tests on ten faces, ionisation energies were on average 0.4 eV off in HSE06 and 0.8 in r²SCAN, and up to 1.1 and 1.7 too low (MgO), and seven faces' affinities 0.3 and 0.4 eV off on average, and up to 0.9 and 1.2; the surface energy is untested."}, "notes": ["The cut breaks 15.4 Ba–F (2.71 Å) bonds per nm², for the two new faces together.", "The slab is bare and stoichiometric. A learned potential (PET-OMat) chose its cut and starting positions, from which r²SCAN relaxed it, with its middle held. A reconstruction may have been missed.", "The remaining notes are on the crystal's structure and ground state.", "The gap of a halide in r²SCAN is typically 25 to 35% too narrow, by our tests."], "caution": "Some of these results are doubtful; see the notes after them.", "values": {"surface_energy_J_per_m2": 0.45, "ionisation_energy_eV": 7.32, "electron_affinity_eV": -0.84, "ionisation_energy_hse06_eV": 8.38, "electron_affinity_hse06_eV": -1.2, "tensile_surface_stress_averaged_over_directions_N_per_m": 0.3, "outer_atoms_move_out_from_slab_middle_A": {"F": -0.08}}, "structure": {"cell": {"a": 4.424, "b": 16.165, "c": 5.865, "beta": 92.67}, "sites": [["Ba", "4e", 0, 0.1726, 0.25], ["Y", "4e", 0, 0.4262, 0.25], ["F", "4e", 0, 0.882, 0.25], ["F", "8f", 0.0112, 0.3162, 0.011], ["F", "8f", 0.227, 0.4655, 0.5934]], "relaxed_in": "r²SCAN", "starting_structure": "a calculated one from the Materials Project", "slab": {"atoms": 42, "thickness_A": 24.2, "surface_cell": {"a": 4.42, "b": 5.86, "gamma": 92.7}}}, "ground_state": {"method": "r²SCAN", "program": "dft", "energy_above_hull_meV_per_atom": 8, "magnetic_order": "none"}, "notes_on_the_results": {"notes": ["The slab's lowest empty level lies 1.1 eV below the crystal's conduction band. It isn't counted as a state of the face, since it is bound by under 0.7 eV, if at all, and so probably spreads into the vacuum.", "The gap is wider than any in our tests, so the band edges may be off by more than in those.", "The remaining notes are on the crystal's structure and ground state.", "Learned potentials relaxed some other structures of this formula and put them higher, and DFT didn't calculate them, so one may still be lower."]}, "run_times": {"this_property": ["The learned potential PET-OMat, first guess at the structure, which DFT may not use (14 atoms): 7 s on 4 vCPUs (AMD EPYC).", "The learned potential PET-OMat, screening and relaxations of candidate slabs, 3 runs (at most 128 atoms): from 52 s (1 face) to 6.7 min (16 faces) on 16 vCPUs, summing to 8.9 min.", "r²SCAN relaxation in a fixed cell, 6 runs (cell with vacuum): from 18 s (42 atoms, 6 k-points, 5 steps) to 48 s (70 atoms, 6 k-points, 6 steps) on 16 vCPUs (Intel Xeon), summing to 2.7 min.", "r²SCAN single point, 6 runs: from 13 s (14 atoms, 60 k-points) to 50 s (28 atoms, 20 k-points, cell with vacuum) on 4 vCPUs (Intel Xeon), summing to 2.9 min.", "r²SCAN single point, 6 runs (cell with vacuum): from 15 s (28 atoms, 15 k-points) to 57 s (70 atoms, 12 k-points) on 16 vCPUs (Intel Xeon), summing to 3.6 min.", "r²SCAN single point with band energies, 3 runs (cell with vacuum): from 75 s (42 atoms, 15 k-points, bands at 35 k-points) to 2.0 min (70 atoms, 12 k-points, bands at 29 k-points) on 16 vCPUs (Intel Xeon), summing to 4.6 min.", "r²SCAN single point with band energies (14 atoms, 36 k-points, bands at 1 k-point): 15 s on 4 vCPUs (Intel Xeon).", "HSE06 single point with band energies (14 atoms, 36 k-points, bands at 5 k-points): 27 s on 16 vCPUs (Intel Xeon).", "HSE06 single point, 3 runs (cell with vacuum): from 32 s (28 atoms, 6 k-points) to 1.7 min (42 atoms, 6 k-points) on 16 vCPUs (Intel Xeon), summing to 3.0 min.", "Together these used 6.4 vCPU-hours.", "These runs were for 3 cuts of its faces together."]}}